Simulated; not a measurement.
{"subject": "A step of wet etching: the Si–H bond of SiH(SiH₃)₂–H, attacked in water by H₂O₂ with HF, as an oxidant, with 3 further water molecules", "context": "The cluster is a free molecule that stands for one site of silicon, with no lattice to hold it. The etchant is met in mixtures of HF and H₂O₂. Clusters and etchants are crossed systematically, so this needn't be a workable etch, and one step's rate isn't a film's etch rate.", "cluster_smiles": "[SiH3][SiH:1]([SiH3])[H:2]", "etchant_smiles": "[OH:3][OH:4].F", "numbered_atoms": "1 is the centre, 2 leaves it, and 3 or an atom like it attacks, and parts from 4. Protons on N, O, S and halogens are free to move, so the names are of the starting forms.", "total_charge": 0, "method": {"search": "A learned potential (OrbMol-v2), with a correction for the solvent that we fitted to DFT, searched at random for the complexes, intermediates and saddles, with protons passing directly or by way of the other molecules. It kept only paths on which the named etchant breaks the named bond, though a water may bind the centre too, and which leave the cluster's other bonds whole. So an attack by another of the molecules, on another bond or on a capping group may be faster. Most of that search ran on a quicker network that we taught to copy the potential, which then refined the lowest. A further search sought only a 1,2-shift, in which the oxidant's O binds one end of the bond, and the other end moves on to it as the oxidant splits. All structures are closed shells, so no path by way of radicals, or of the solid's own electrons and holes, was searched.", "structures_and_vibrations": "B3LYP-D4 in PySCF, in a C-PCM continuum of water with SMD's radii (but at least 2 Å for metals), then converged the lowest candidates, followed each saddle downhill to both its ends by relaxations in short steps, and gave the vibrations, by differences of its forces. Its basis is def2-SVP on H to F, and def2-TZVP on heavier atoms without the main groups' f functions, with diffuse functions on N, chalcogens and halogens. Every structure, vibration and energy here is from DFT or beyond. ", "energies": "Final energies are single points by PySCF, in the def2-TZVPD basis with density fitting, in SMD's continuum of water at 25 °C, with SMD18's radii for Br and I and at least 2 Å for each metal. Elements past Kr have def2's scalar-relativistic core potentials, and there is no other relativity, no spin–orbit coupling and no counterpoise correction. The second continuum is C-PCM, with 1.2 times the van der Waals radii (1.32 Å for H, and at least 2.4 Å for metals) and no surface tensions. The values in a vacuum are on the same structures. There most ions with two or more negative charges don't bind their last electrons, which only the basis holds in. CCSD(T) is a composite estimate of its basis limit in a vacuum, with ωB97M-V's solvation energy added: Hartree–Fock in quadruple zeta, MP2's correlation extrapolated from triple and quadruple zeta (both by PySCF), and Psi4's DLPNO-CCSD(T) less its local MP2 in triple zeta, with its normal cut-offs, but for a tight one on pairs and looser ones on triples. The bases are jun-cc-pV(n+d)Z for H, B to F and Al to Cl, cc-pwCVnZ for the d block, and aug-cc-pwCVnZ less its highest diffuse shell for the heavier p block, with core potentials from Cu on. The d block's outer cores and the heavier p block's d shells are correlated, and other cores are frozen. On 14 small reactions of ours, the local approximation was 0.014 eV (0.6% of their mean size) from canonical CCSD(T) on average, and at most 0.04 eV (3%), and bound every complex a little too weakly.", "charges_and_bond_orders": "Charges, Wiberg's bond orders (both in intrinsic atomic orbitals) and frontier levels are ωB97M-V's in SMD. Atoms are numbered by their lines in that point's own structure, and angles are in degrees.", "free_energies": "A free energy adds to each method's energy the zero-point and thermal terms of a rigid rotor and harmonic oscillator, with Grimme's free-rotor entropy for soft modes, at 1 mol/L. Each state is the lowest arrangement that was found for it, with no symmetry number or entropy of conformers, so values are for one bond. Changes of conformer and of hydrogen bonds, the moves of protons away from an intermediate's centre or within the reactants' and products' complexes, and a metal's uptake of water are all taken to be fast.", "barriers_and_rates": "The barrier is the largest rise in free energy along the path, from the separate reactants, their complex, or any intermediate that is reached before that rise's top. B3LYP-D4, with estimated thermal terms, judges which minima off the path are so reached. But where such a minimum seemed deep enough to raise the barrier, and its way in lay within about 30 kJ/mol of that top, ωB97M-V at 25 °C settles it for all methods. Every method's barrier is along the path that is lowest by ωB97M-V, which needn't be its own lowest. Rates are Eyring's, with no tunnelling or recrossing. The continuum is that of pure water at 25 °C at every temperature, which is a rough stand-in for a hot or concentrated bath, and its own entropy is counted in the energy. Bringing molecules together costs a gas's entropy here, so a barrier from the separate reactants probably grows too fast with temperature, by roughly 15 kJ/mol in 100 K, and these rates give no reliable activation energy."}, "known_errors": "These calculations missed their check against measurements, in every method. On 31 measured rates of molecules in water, ωB97M-V's barriers are 13 kJ/mol (17%) off on average, which is over a hundredfold in rate. It orders 49 of 53 clearly different pairs of molecules' rates rightly, but its differences are about as far off as the measured ones are large. Against 19 etch rates of Si, Ge and their compounds, each taken as one site's barrier, it's 27 kJ/mol (30%) off, and orders only 16 of 21 clear pairs rightly, so it doesn't predict selectivities. Its 22 activation energies are 30 kJ/mol (51%) too low on average. No molecule tested an oxidation, fluoride's attack on Si, or any bond of Si or Ge but Si–O, and nothing tested HfO₂, ZrO₂, a low-k film or any III–V compound but AlN. For Si–Si and Si–H bonds, ωB97M-V's barriers are 4 kJ/mol (5%) off on average against five etch rates of silicon, in baths with no oxidant. In our oxidations by peroxides, ωB97M-V is on average 14 kJ/mol (about 12% of the barrier) above CCSD(T) at 100 highest saddles whose O–O is over 1.7 Å, by up to 49, but on average level with it at 292 shorter ones. So a barrier with a long O–O is probably too high, and its choice between two mechanisms with unlike O–O lengths is unreliable. The products' complex is the lowest oxidised form that was found, which may lie further steps beyond the last saddle. In our own tests, three new searches in place of the one, with an earlier and less thorough way of following them up, moved 102 barriers by 4 kJ/mol (6%) on average, 13 of them by over 10, and by at most 26. Converging and vibrating the structures again in a triple-zeta basis on every atom moved 21 smaller cases' barriers by 1.2 kJ/mol (1.4%) on average, and by at most 4. The forces leave out the grid's response. Adding it, on a finer grid, moved 34 structures' free energies by 0.3 kJ/mol on average (0.4% of a typical barrier), and by at most 3.", "separate_reactants": {"about": "The zero of every level is the cluster alone at 1 mol/L, and the etchant together with its waters at 1 mol/L, each in the continuum. That leaves out the coming together of HF and H₂O₂ from a dilute bath, whose free energy is +10 kJ/mol by ωB97M-V at 1 mol/L, from three waters round each.", "cluster": {"centre": "Si2", "centre's_charge": 0.2, "centre's_neighbours": [{"atoms": "Si2–H7", "group": "H, which leaves", "length_ang": 1.489, "bond_order": 0.96, "charge": -0.11}, {"atoms": "Si2–Si1", "group": "SiH₃", "length_ang": 2.347, "bond_order": 1.01, "charge": 0.4, "angle_from_the_leaving_atom": 110}, {"atoms": "Si2–Si3", "group": "SiH₃", "length_ang": 2.348, "bond_order": 1.01, "charge": 0.4, "angle_from_the_leaving_atom": 110}, {"atoms": "Si2–H8", "group": "H", "length_ang": 1.489, "bond_order": 0.96, "charge": -0.11, "angle_from_the_leaving_atom": 108}], "highest_filled_eV": -9.796, "lowest_empty_eV": 1.121}, "etchant_with_its_waters": {"molecules": "H₂O₂ + HF + 3 H₂O", "highest_filled_eV": -10.851}}, "mechanism": "oxidation in one step", "lowest_path_found": [{"point": "the reactants' complex", "molecules": "Si₃H₈ + H₂O₂ + HF + 3 H₂O", "free_energy_at_25_C_kJ_per_mol": {"ωB97M-V": 28.5, "PBE0-D3(BJ)": 26.3, "r²SCAN-D4": 28.4, "LC-ωPBE-D3(BJ)": 24.7, "CCSD(T)": 32.3, "ωB97M-V in C-PCM": 36.2}, "energy_without_thermal_terms_by_ωB97M-V_kJ_per_mol": -17.9, "centre": "Si2", "centre's_charge": 0.19, "centre's_neighbours": [{"atoms": "Si2–H4", "group": "H, which leaves", "length_ang": 1.49, "bond_order": 0.96, "charge": -0.11}, {"atoms": "Si2–Si1", "group": "SiH₃", "length_ang": 2.347, "bond_order": 1.01, "charge": 0.4, "angle_from_the_leaving_atom": 109}, {"atoms": "Si2–Si3", "group": "SiH₃", "length_ang": 2.348, "bond_order": 1.01, "charge": 0.4, "angle_from_the_leaving_atom": 109}, {"atoms": "Si2–H14", "group": "H", "length_ang": 1.485, "bond_order": 0.96, "charge": -0.12, "angle_from_the_leaving_atom": 108}]}, {"point": "saddle 1", "what": "Between the two ends of its descents, Si2–O5 forms, H4–O5 forms, Si2–H4 breaks, O5–O6 breaks, H20 moves from O10 to F7, H21 moves from O8 to O6, H22 moves from F7 to O8 and H26 moves from O5 to O10.", "unstable_mode_per_cm": "549i", "that_mode_mostly_changes": ["H4–O5", "O5–O6"], "free_energy_at_25_C_kJ_per_mol": {"ωB97M-V": 145.7, "PBE0-D3(BJ)": 130.7, "r²SCAN-D4": 103.6, "LC-ωPBE-D3(BJ)": 164.9, "CCSD(T)": 145.8, "ωB97M-V in C-PCM": 151.3}, "energy_without_thermal_terms_by_ωB97M-V_kJ_per_mol": 98.7, "centre": "Si2", "centre's_charge": 0.48, "centre's_neighbours": [{"atoms": "Si2–H4", "group": "H, which leaves", "length_ang": 1.547, "bond_order": 0.7, "charge": -0.12}, {"atoms": "Si2–Si1", "group": "SiH₃", "length_ang": 2.348, "bond_order": 0.97, "charge": 0.34, "angle_from_the_leaving_atom": 119}, {"atoms": "Si2–Si3", "group": "SiH₃", "length_ang": 2.415, "bond_order": 0.87, "charge": 0.28, "angle_from_the_leaving_atom": 91}, {"atoms": "Si2–O5", "group": "O(O)", "length_ang": 1.879, "bond_order": 0.39, "charge": -0.52, "hydrogen_bonds_accepted": 1, "angle_from_the_leaving_atom": 63}, {"atoms": "Si2–H14", "group": "H", "length_ang": 1.493, "bond_order": 0.9, "charge": -0.16, "angle_from_the_leaving_atom": 125}], "other_changing_bonds": [{"atoms": "H4–O5", "length_ang": 1.81, "bond_order": 0.16}, {"atoms": "O5–O6", "length_ang": 1.644, "bond_order": 0.75}, {"atoms": "O6–H21", "length_ang": 1.029, "bond_order": 0.64}, {"atoms": "F7–H20", "length_ang": 1.016, "bond_order": 0.55}, {"atoms": "O8–H21", "length_ang": 1.542, "bond_order": 0.19}, {"atoms": "O10–H20", "length_ang": 1.41, "bond_order": 0.26}]}, {"point": "the products' complex", "molecules": "Si₃H₈O + HF + 4 H₂O", "free_energy_at_25_C_kJ_per_mol": {"ωB97M-V": -386.6, "PBE0-D3(BJ)": -386.5, "r²SCAN-D4": -386.7, "LC-ωPBE-D3(BJ)": -389.5, "CCSD(T)": -394.4, "ωB97M-V in C-PCM": -384.5}, "energy_without_thermal_terms_by_ωB97M-V_kJ_per_mol": -442.3, "centre": "Si2", "centre's_charge": 0.68, "centre's_neighbours": [{"atoms": "Si2–H4", "group": "H(O), which leaves", "length_ang": 2.312, "bond_order": 0, "charge": 0.39}, {"atoms": "Si2–Si1", "group": "SiH₃", "length_ang": 2.351, "bond_order": 0.98, "charge": 0.36}, {"atoms": "Si2–Si3", "group": "SiH₃", "length_ang": 2.354, "bond_order": 0.97, "charge": 0.35}, {"atoms": "Si2–O5", "group": "OH", "length_ang": 1.671, "bond_order": 0.75, "charge": -0.89, "hydrogen_bonds_accepted": 1}, {"atoms": "Si2–H14", "group": "H", "length_ang": 1.492, "bond_order": 0.9, "charge": -0.15}]}], "barrier": {"at_25_C_kJ_per_mol": {"ωB97M-V": 145.7, "PBE0-D3(BJ)": 130.7, "r²SCAN-D4": 103.6, "LC-ωPBE-D3(BJ)": 164.9, "CCSD(T)": 145.8, "ωB97M-V in C-PCM": 151.3}, "range_over_the_methods_kJ_per_mol": 61.3, "that_range_as_percent_of_ωB97M-V's_barrier": 42, "by_ωB97M-V_it_runs": "from the separate reactants to saddle 1", "its_parts_by_ωB97M-V_kJ_per_mol": {"energy_in_a_vacuum": 95.8, "the_continuum": 2.9, "zero_point_energy": -2.3, "thermal_enthalpy": 0.9, "minus_T_times_entropy": 48.4}, "the_same_rise_by_the_structures'_B3LYP-D4_kJ_per_mol": 136.5}, "rates": [{"celsius": 25, "barrier_by_ωB97M-V_kJ_per_mol": 145.7, "log10_of_the_rate_per_second_with_1_mol_per_L_of_etchant_with_its_parts_together": {"ωB97M-V": -12.7, "PBE0-D3(BJ)": -10.1, "r²SCAN-D4": -5.3, "LC-ωPBE-D3(BJ)": -16.1, "CCSD(T)": -12.7, "ωB97M-V in C-PCM": -13.7}}, {"celsius": 80, "barrier_by_ωB97M-V_kJ_per_mol": 155.2, "log10_of_the_rate_per_second_with_1_mol_per_L_of_etchant_with_its_parts_together": {"ωB97M-V": -10.1, "PBE0-D3(BJ)": -7.9, "r²SCAN-D4": -3.8, "LC-ωPBE-D3(BJ)": -12.9, "CCSD(T)": -10.1, "ωB97M-V in C-PCM": -10.9}}], "rival_saddles": [{"between_the_same_states_as": "saddle 1", "point": "saddle 2", "what": "Between the two ends of its descents, Si2–O5 forms, H4–O5 forms, Si2–H4 breaks, O5–O6 breaks, H20 moves from O5 to O9 and H25 moves from F7 to O6.", "unstable_mode_per_cm": "841i", "that_mode_mostly_changes": ["H4–O5", "Si2–H4"], "free_energy_at_25_C_kJ_per_mol": {"ωB97M-V": 166.0, "PBE0-D3(BJ)": 135.3, "r²SCAN-D4": 98.0, "LC-ωPBE-D3(BJ)": 187.3, "CCSD(T)": 147.7, "ωB97M-V in C-PCM": 166.5}, "energy_without_thermal_terms_by_ωB97M-V_kJ_per_mol": 130.0, "centre": "Si2", "centre's_charge": 0.26, "centre's_neighbours": [{"atoms": "Si2–H4", "group": "H, which leaves", "length_ang": 1.602, "bond_order": 0.6, "charge": 0.01}, {"atoms": "Si2–Si1", "group": "SiH₃", "length_ang": 2.347, "bond_order": 0.99, "charge": 0.43, "angle_from_the_leaving_atom": 105}, {"atoms": "Si2–Si3", "group": "SiH₃", "length_ang": 2.349, "bond_order": 1.0, "charge": 0.42, "angle_from_the_leaving_atom": 107}, {"atoms": "Si2–O5", "group": "OH(O)", "length_ang": 2.887, "bond_order": 0.13, "charge": -0.44, "hydrogen_bonds_accepted": 0, "angle_from_the_leaving_atom": 10}, {"atoms": "Si2–H14", "group": "H", "length_ang": 1.489, "bond_order": 0.96, "charge": -0.09, "angle_from_the_leaving_atom": 102}], "other_changing_bonds": [{"atoms": "H4–O5", "length_ang": 1.335, "bond_order": 0.32}, {"atoms": "O5–O6", "length_ang": 1.778, "bond_order": 0.6}, {"atoms": "O5–H20", "length_ang": 1.027, "bond_order": 0.66}, {"atoms": "O6–H25", "length_ang": 1.355, "bond_order": 0.3}, {"atoms": "F7–H25", "length_ang": 1.04, "bond_order": 0.52}]}], "net_reaction": {"about": "That bond's reaction with the neutral reagent, between separate molecules in the continuum with no explicit water, each at 1 mol/L but for water, which is pure. The path's own products may differ from these, as by taking up water. Against eight measured equilibria, ωB97M-V's net reactions are 28 kJ/mol (109%) too favourable for the four in which HF replaces a borate's OH, and 6 (47%) off on average for the rest.", "smiles": "OO + [SiH3][SiH2][SiH3] >> O + O[SiH]([SiH3])[SiH3]", "free_energy_at_25_C_kJ_per_mol": {"ωB97M-V": -398.8, "PBE0-D3(BJ)": -393.0, "r²SCAN-D4": -395.1, "LC-ωPBE-D3(BJ)": -399.4, "CCSD(T)": -409.6, "ωB97M-V in C-PCM": -396.2}, "energy_without_thermal_terms_by_ωB97M-V_kJ_per_mol": -415.7}, "other_saddles_or_held_points": {"about": "These are the structures' own B3LYP-D4 energies, with no thermal terms, above the reactants' complex. None is on the paths above.", "list": [{"between": ["the reactants' complex", "an adduct"], "is_a_saddle": true, "energy_kJ_per_mol": 59.0, "changing_bonds_ang": ["Si–F 2.12"]}, {"between": ["the reactants' complex", "an adduct"], "is_a_saddle": true, "energy_kJ_per_mol": 86.2, "changing_bonds_ang": ["Si–O 2.26", "O–H 1.55", "O–H 1.03", "O–H 1.03"]}, {"between": ["an adduct", "a side reaction's product"], "is_a_saddle": true, "energy_kJ_per_mol": 102.9, "changing_bonds_ang": ["Si–H 1.81", "H–H 1.07", "O–H 1.16", "O–H 1.02", "O–H 1.57"]}]}, "starts_in_the_search": 10924, "doubts": ["Some of these results are doubtful; see the notes after them."], "series": ["Si–H, with H or SiH₃ on the centre, in which what changes is the number of SiH₃ groups on the centre", "MH–H with two M′H₃ groups, in which what changes is the elements M and M′", "SiH(SiH₃)₂–H with each etchant"], "structures_ang": {"the separate cluster": ["Si 0.111 -1.782 0.814", "Si -0.860 0.305 0.353", "Si 0.521 1.559 -1.073", "H 0.327 -2.533 -0.451", "H 1.427 -1.596 1.481", "H -0.759 -2.597 1.703", "H -2.189 0.105 -0.289", "H -1.071 1.049 1.626", "H -0.070 2.893 -1.359", "H 0.709 0.839 -2.360", "H 1.854 1.757 -0.445"], "the reactants' complex": ["Si 1.181 -0.681 -2.701", "Si -0.089 -1.560 -0.935", "Si -2.380 -1.221 -1.322", "H 0.175 -3.021 -0.812", "O 2.285 -0.940 2.550", "O 1.658 0.349 2.667", "F -2.129 1.392 1.151", "O 1.892 1.683 0.257", "O -0.916 -0.229 2.965", "O -0.590 2.331 -0.433", "H 0.848 0.754 -2.903", "H 0.878 -1.412 -3.961", "H 2.639 -0.796 -2.431", "H 0.321 -0.915 0.338", "H -3.191 -1.543 -0.119", "H -2.640 0.187 -1.717", "H -2.823 -2.103 -2.436", "H 2.242 -1.120 1.592", "H 0.686 0.119 2.790", "H -1.467 1.779 0.458", "H 1.842 1.227 1.131", "H 2.438 2.470 0.411", "H -1.388 0.318 2.299", "H -1.077 -1.146 2.694", "H -0.749 1.995 -1.329", "H 0.355 2.083 -0.203"], "saddle 1": ["Si 0.593 0.787 2.471", "Si -0.746 -0.852 1.455", "Si -2.453 -0.992 3.158", "H -1.788 -0.414 0.398", "O -0.141 -0.658 -0.314", "O 1.411 -0.983 -0.749", "F -0.144 0.655 -4.028", "O 1.053 -1.681 -3.196", "O 2.341 1.413 -1.036", "O -0.355 1.565 -1.792", "H -0.044 2.125 2.307", "H 0.722 0.540 3.935", "H 1.970 0.886 1.910", "H -0.209 -2.238 1.596", "H -3.561 -1.932 2.794", "H -3.119 0.321 3.425", "H -1.939 -1.466 4.482", "H 0.433 -2.422 -3.287", "H 1.822 -0.048 -0.819", "H -0.266 1.067 -3.108", "H 1.268 -1.300 -1.717", "H 0.601 -0.912 -3.607", "H 1.495 1.846 -1.271", "H 2.610 1.814 -0.194", "H -1.147 2.103 -1.631", "H -0.407 0.776 -1.180"], "the products' complex": ["Si 1.967 -2.608 -0.746", "Si -0.321 -2.071 -0.790", "Si -0.797 -0.669 -2.620", "H -1.435 -0.635 0.639", "O -0.707 -1.324 0.655", "O -2.525 0.605 0.615", "F 0.099 1.624 3.377", "O 1.587 1.841 -0.072", "O -0.817 2.724 1.033", "O 1.224 0.069 1.952", "H 2.794 -1.373 -0.787", "H 2.320 -3.372 0.481", "H 2.296 -3.439 -1.935", "H -1.109 -3.329 -0.935", "H -0.459 -1.369 -3.888", "H 0.016 0.575 -2.537", "H -2.234 -0.285 -2.659", "H -2.999 0.685 -0.227", "H 0.729 2.263 0.163", "H 0.522 -0.510 1.557", "H 0.599 0.917 2.784", "H 1.442 1.445 -0.945", "H -1.987 1.429 0.694", "H -1.139 3.638 1.040", "H -0.562 2.520 1.959", "H 1.496 0.649 1.192"], "saddle 2": ["Si 2.694 0.502 2.341", "Si 1.810 -1.298 1.120", "Si -0.186 -2.236 1.927", "H 1.485 -0.694 -0.328", "O 0.792 -0.100 -1.303", "O -0.050 0.675 -2.663", "F -1.958 -0.752 -2.885", "O -0.888 3.094 -1.568", "O -0.862 1.055 0.344", "O -3.042 -0.470 -0.370", "H 1.647 1.541 2.501", "H 3.862 1.074 1.625", "H 3.121 0.018 3.679", "H 2.830 -2.336 0.804", "H 0.150 -3.216 2.992", "H -0.895 -2.931 0.823", "H -1.054 -1.175 2.489", "H 0.629 0.500 -3.338", "H -0.500 2.359 -2.093", "H 0.151 0.354 -0.641", "H -3.058 -1.326 0.085", "H -0.173 3.742 -1.472", "H -1.693 0.546 0.179", "H -0.975 1.897 -0.152", "H -1.113 -0.150 -2.819", "H -2.725 -0.670 -1.277"]}, "notes_on_the_results": {"doubts": ["By r²SCAN-D4, saddle 2 is lower than saddle 1, so its own lowest path would cross that one."]}, "run_times": ["search by a learned potential (OrbMol-v2) plus a model of solvation, 2 runs (26 atoms): 345 to 1,183 s each on 32 vCPUs (AMD EPYC, Intel Xeon).", "convergence of saddles, with the descents to their ends, by B3LYP-D4 in C-PCM water, in PySCF, 10 runs (26 atoms): 60 to 1,020 s each on 8 vCPUs (AMD EPYC, Intel Xeon).", "relaxation of the lowest candidates by B3LYP-D4 in C-PCM water, in PySCF, 2 runs (26 atoms): 358 to 370 s each on 8 vCPUs (AMD EPYC, Intel Xeon).", "vibrations by B3LYP-D4 in C-PCM water, in PySCF, 4 runs (26 atoms): 733 to 961 s each on 16 vCPUs (AMD EPYC, Intel Xeon).", "def2-TZVPD single points in PySCF, in four functionals in SMD water, and in ωB97M-V also in C-PCM and a vacuum, 10 runs (3 to 26 atoms): 18 to 917 s each on 4 vCPUs (AMD EPYC).", "search by a learned potential (OrbMol-v2) plus a model of solvation, 4 runs (11 to 15 atoms): 17 to 381 s each on 16 vCPUs (AMD EPYC).", "relaxation of the lowest candidates by B3LYP-D4 in C-PCM water, in PySCF, 6 runs (3 to 15 atoms): 17 to 161 s each on 4 vCPUs (AMD EPYC).", "vibrations by B3LYP-D4 in C-PCM water, in PySCF, 6 runs (3 to 15 atoms): 7 to 336 s each on 4 vCPUs (AMD EPYC).", "search by a learned potential (OrbMol-v2) plus a model of solvation, 2 runs (3 to 4 atoms): 10 to 60 s each on 4 vCPUs (AMD EPYC)."]}